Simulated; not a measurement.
{"formula": "YCu3Mn4O12", "space_group": "Im-3", "property": "Bader charges", "method": {"name": "r²SCAN+U (U = 3 eV on Cu and 1.7 eV on Mn), with Bader's analysis of the density", "program": "our DFT code", "known_error": "In our tests on over 100 crystals, our DFT code's and VASP's mean charges of an element differed by 0.01 e in the median, and by about 0.3 e at most, in perchlorates, where our DFT code's match a calculation with all the electrons."}, "notes": ["A Bader charge is not an oxidation state: in a salt it's usually smaller, and in an alloy it also counts how the atoms share the space.", "Our own script averages the atoms' charges, and gives any maximum of the density on a bond between two like atoms of a non-metal or metalloid to those atoms.", "Electrons between the atoms, as in an electride, count as an atom's unless the density has a maximum there.", "The remaining notes are on the crystal's structure and ground state.", "r²SCAN+U can choose the wrong magnetic order, or give one to a crystal that really has none."], "caution": "The crystal's structure or ground state is in some doubt; see the notes after the results.", "values": {"mean_charges_e": {"Y": 2.25, "Cu": 1.22, "Mn": 1.98, "O": -1.15}, "mean_basin_volumes_Å3": {"Y": 11.4, "Cu": 9.4, "Mn": 6.7, "O": 10.4}}, "structure": {"cell": {"a": 7.259}, "sites": [["Y", "2a", 0, 0, 0], ["Cu", "6b", 0, 0.5, 0.5], ["Mn", "8c", 0.25, 0.25, 0.25], ["O", "24g", 0, 0.1782, 0.2973]], "relaxed_in": "r²SCAN+U (U = 3 eV on Cu and 1.7 eV on Mn)", "starting_structure": "a calculated one from the Materials Project"}, "ground_state": {"method": "r²SCAN+U", "program": "our DFT code", "energy_above_hull_meV_per_atom": 5, "magnetic_order": "ferrimagnetic"}, "notes_on_the_results": {"notes": ["The remaining notes are on the crystal's structure and ground state.", "The crystal's relaxation began in space group Immm with 20 atoms in the primitive cell, and ended within 0.03 Å of the higher symmetry of space group Im-3.", "The ground state's Fermi level lies about 0.6 eV above a gap of about 0.4 eV, with 1 electron between them for every 20 atoms.", "The crystal comes out as a metal with its U, which suits insulators: a U favours moments, and an order of charges or orbitals that would open a gap can be missed."]}, "run_times": {"this_property": ["Our DFT code, r²SCAN+U single point with Bader charges (20 atoms, 500 k-points, spin-polarised): 49 s on 16 vCPUs (AMD EPYC)."]}}